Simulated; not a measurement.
{"material": "amorphous Zr₇₉Al₂₁ oxide", "family": "amorphous high-κ oxides", "design": {"base": "Zr", "second": "Al", "second_percent": 21, "third": null, "third_percent": 0, "fourth": null, "fourth_percent": 0, "nitrogen": 0}, "nominal_atomic_percent": {"Al": 7.25, "O": 65.46, "Zr": 27.29}, "method": "One cell of this glass, which learned potentials quenched from the melt and DFT then relaxed. One cell's values scatter about the glass's. Springs kept the hot anions from pairing. So fast a quench leaves more disorder than a real glass has, and the composition may really crystallise or unmix. VASP then calculated the cells in r²SCAN+rVV10 at one k-point, without spin. A cell counts as relaxed if no force is over 0.15 eV/Å. A learned potential proposes how the ions follow a strain or a field, and directions in which it slides are pinned. That can leave one cell's modulus a fifth too high. The moduli are Voigt's averages, an upper bound. Neighbours are counted within 1.32 times the cation's usual distance to its three nearest anions, and their means are over the cations. The mean bond length averages each kind of bond's median. The formation energy is from the elements' crystals and molecules, whose runs had their own cutoff and k-meshes, with no correction. The electrons' responses are plain r²SCAN's. The spectrum is of independent electrons on a finer mesh, with the empty bands raised by HSE06's shift. Tauc's line is fitted where α is 30,000 to 200,000 per cm, and no gap is given where it ends well below the cells' lowest transitions. The index is at 633 nm, from ε∞ in a finite field, with that spectrum's dispersion.", "check_against_measurements": {"summary": "Against measurements on dense films and bulk glasses of oxides and oxynitrides, this method's mean error, and its root-mean-square error in a change, were: density 1% low and 5% (45 cases); Young's modulus 18% low and 21% (29 cases); index 1% high and 3% (34 cases); dielectric constant κ 3% low and 37% (76 cases); Tauc gap 13% low and 23% (31 cases, and 1 with no value). Over amorphous materials of all sorts, they were 1% high and 2% for 50 bond lengths, and 1% high and 13% for 53 coordination numbers. No formation energy or thermal conductivity was compared.", "properties": {"density": {"bar": "met", "least_change_taken_as_resolved": "12%"}, "Young's modulus": {"bar": "missed, with an error in a change of 21% (23% among films), against a bar of 11% and 64% for predicting no change", "least_change_taken_as_resolved": "26%"}, "refractive index": {"bar": "missed, with an error in a change of 4.1% among films, against a bar of 3.5% and 19% for predicting no change", "least_change_taken_as_resolved": "7%"}, "dielectric constant κ": {"bar": "missed, with an error in a change of 37% (45% among films), against a bar of 15% and 90% for predicting no change", "least_change_taken_as_resolved": "57%"}, "Tauc gap": {"bar": "missed, with an error in a change of 23%, against a bar of 9% and 39% for predicting no change", "least_change_taken_as_resolved": "26%"}, "mean bond length": {"bar": "missed, with an error in a change of 2.7% among films, against a bar of 2% and 22% for predicting no change", "least_change_taken_as_resolved": "4%"}, "mean coordination number": {"bar": "missed, with an error in a change of 13% (15% among films), against a bar of 10% and 69% for predicting no change", "least_change_taken_as_resolved": "17%"}}}, "known_limit": "In the comparison with measurements, five of nine films with much La or Zr had a calculated κ of 1.6 to 1.8 times the measured one, though two of LaLuO₃ had a third too little. So a rise in κ that comes from adding either may not be real.", "atoms_in_the_cell": {"Al": 8, "O": 68, "Zr": 28}, "density_g_per_cm3": 5.241, "youngs_modulus_gpa": 144.185, "mean_coordination": 6.25, "mean_bond_length_angstrom": 2.087, "formation_energy_ev_per_atom": -3.571, "bulk_modulus_gpa": 147.607, "shear_modulus_gpa": 53.913, "failures": [], "structure_from_the_learned_potential": {"cubic_cell_side_angstrom": 10.711, "positions_angstrom": {"Al": [[2.65, 9.992, 9.031], [3.533, 3.849, 3.751], [2.214, 1.395, 2.256], [6.529, 4.282, 0.717], [2.077, 1.768, 5.045], [9.088, 3.397, 6.438], [7.028, 4.653, 8.427], [8.596, 2.451, 10.198]], "O": [[4.429, 5.3, 8.925], [0.065, 5.956, 0.682], [1.662, 0.66, 3.759], [8.655, 7.754, 1.06], [4.274, 7.521, 1.942], [8.161, 3.734, 4.968], [6.919, 8.824, 2.69], [6.224, 4.136, 6.937], [1.19, 2.047, 0.998], [5.624, 0.287, 5.949], [9.927, 8.187, 3.263], [1.102, 8.117, 1.343], [7.751, 5.463, 1.399], [3.937, 2.783, 8.774], [0.85, 9.359, 9.437], [9.754, 1.24, 3.958], [3.112, 5.541, 3.557], [5.327, 5.57, 0.625], [6.813, 3.214, 2.082], [2.906, 6.303, 10.621], [4.572, 7.741, 8.076], [4.991, 0.382, 0.575], [10.524, 6.749, 6.04], [4.951, 2.982, 0.417], [8.614, 9.277, 9.672], [7.395, 0.568, 2.252], [0.072, 4.047, 6.599], [9.684, 1.284, 9.271], [4.894, 6.217, 5.862], [5.783, 6.269, 3.568], [8.915, 1.618, 6.761], [4.731, 10.635, 3.025], [6.109, 8.43, 0.257], [8.281, 6.373, 4.046], [2.578, 9.35, 7.327], [7.386, 0.878, 10.184], [5.162, 8.77, 5.087], [8.288, 9.872, 5.036], [1.532, 6.558, 8.102], [9.594, 9.32, 7.182], [7.154, 3.57, 9.877], [0.655, 6.001, 3.349], [6.752, 9.421, 7.86], [10.028, 10.016, 1.059], [2.401, 7.01, 5.68], [2.588, 8.519, 3.347], [1.005, 1.397, 6.387], [7.645, 7.044, 6.382], [2.152, 4.373, 1.323], [3.459, 8.939, 10.271], [9.816, 3.869, 9.922], [1.889, 3.387, 4.341], [2.609, 4.391, 6.633], [9.748, 4.127, 2.65], [9.795, 6.984, 8.871], [2.149, 10.527, 1.429], [3.612, 2.385, 2.707], [4.31, 0.048, 8.593], [6.565, 1.688, 4.196], [5.091, 3.806, 4.575], [3.526, 1.931, 6.075], [8.661, 4.535, 7.736], [0.411, 9.291, 5.171], [1.9, 0.945, 9.154], [9.305, 2.212, 1.084], [6.845, 6.309, 9.067], [1.606, 3.945, 9.213], [6.55, 1.608, 7.893]], "Zr": [[5.586, 2.333, 5.97], [5.353, 1.504, 9.546], [4.076, 7.289, 4.253], [3.514, 6.033, 7.286], [9.482, 6.255, 2.424], [2.217, 2.551, 7.775], [10.351, 8.072, 10.607], [7.791, 9.755, 0.921], [3.923, 9.492, 1.483], [1.23, 5.322, 5.17], [0.365, 0.556, 10.51], [5.483, 1.668, 2.114], [4.806, 9.503, 7.031], [10.068, 0.319, 5.639], [0.864, 9.399, 3.007], [6.49, 7.006, 1.825], [8.101, 0.244, 8.25], [10.627, 5.105, 8.448], [7.91, 7.752, 8.266], [6.465, 10.267, 4.172], [2.143, 6.402, 1.806], [6.684, 5.392, 5.174], [9.114, 7.982, 5.123], [8.457, 2.488, 3.093], [3.43, 4.262, 10.353], [0.116, 3.817, 0.975], [4.687, 7.192, 10.005], [0.861, 8.249, 7.138]]}}, "structure_relaxed_by_dft": {"cubic_cell_side_angstrom": 10.692, "positions_angstrom": {"Al": [[2.6, 9.987, 9.04], [3.526, 3.849, 3.727], [2.245, 1.388, 2.287], [6.519, 4.256, 0.697], [2.101, 1.756, 5.079], [9.075, 3.399, 6.405], [7.01, 4.627, 8.4], [8.594, 2.439, 10.148]], "O": [[4.394, 5.295, 8.916], [0.051, 5.957, 0.649], [1.732, 0.636, 3.796], [8.611, 7.745, 1.081], [4.266, 7.52, 1.907], [8.183, 3.72, 4.913], [6.844, 8.823, 2.661], [6.222, 4.116, 6.906], [1.272, 2.076, 1.018], [5.637, 0.296, 5.948], [9.929, 8.143, 3.256], [1.071, 8.121, 1.333], [7.733, 5.442, 1.348], [3.899, 2.773, 8.838], [0.827, 9.313, 9.382], [9.81, 1.137, 3.877], [3.103, 5.537, 3.571], [5.298, 5.535, 0.636], [6.923, 3.157, 2.007], [2.881, 6.311, 10.614], [4.563, 7.748, 8.067], [5.066, 0.36, 0.59], [10.498, 6.744, 6.053], [4.983, 2.981, 0.449], [8.582, 9.246, 9.653], [7.423, 0.566, 2.266], [0.069, 4.05, 6.575], [9.675, 1.292, 9.187], [4.9, 6.205, 5.861], [5.74, 6.244, 3.542], [8.878, 1.624, 6.69], [4.705, 10.643, 3.041], [6.113, 8.392, 0.213], [8.216, 6.38, 3.979], [2.556, 9.342, 7.331], [7.401, 0.884, 10.163], [5.144, 8.763, 5.094], [8.282, 9.832, 4.997], [1.519, 6.56, 8.106], [9.548, 9.383, 7.176], [7.132, 3.54, 9.836], [0.633, 5.954, 3.342], [6.716, 9.416, 7.842], [9.99, 9.992, 1.05], [2.406, 6.989, 5.677], [2.546, 8.443, 3.329], [0.995, 1.408, 6.399], [7.628, 7.017, 6.366], [2.172, 4.399, 1.359], [3.438, 8.947, 10.266], [9.759, 3.884, 9.89], [1.905, 3.366, 4.355], [2.595, 4.382, 6.674], [9.73, 4.078, 2.572], [9.746, 6.998, 8.819], [2.139, 10.512, 1.446], [3.632, 2.392, 2.697], [4.266, 0.077, 8.597], [6.589, 1.691, 4.183], [5.089, 3.789, 4.541], [3.528, 1.927, 6.124], [8.637, 4.534, 7.7], [0.419, 9.263, 5.189], [1.85, 0.947, 9.196], [9.444, 2.099, 0.984], [6.803, 6.265, 9.058], [1.564, 3.945, 9.259], [6.539, 1.614, 7.884]], "Zr": [[5.585, 2.329, 5.958], [5.359, 1.503, 9.544], [4.066, 7.284, 4.256], [3.496, 6.046, 7.277], [9.46, 6.221, 2.388], [2.194, 2.549, 7.816], [10.309, 8.079, 10.571], [7.738, 9.74, 0.91], [3.932, 9.496, 1.481], [1.232, 5.309, 5.163], [0.302, 0.64, 10.571], [5.511, 1.682, 2.132], [4.76, 9.519, 7.029], [10.069, 0.308, 5.631], [0.842, 9.393, 3.013], [6.491, 6.98, 1.815], [8.104, 0.243, 8.208], [10.59, 5.121, 8.426], [7.827, 7.739, 8.271], [6.456, 10.246, 4.172], [2.143, 6.443, 1.821], [6.666, 5.395, 5.148], [9.096, 7.943, 5.109], [8.495, 2.439, 3.102], [3.437, 4.262, 10.378], [0.165, 3.822, 0.919], [4.654, 7.182, 10.0], [0.818, 8.264, 7.189]]}}, "run_times": ["melt and quench on the learned potential PET-MAD-S 1.6 (with VASP's single points, to correct its pressure), 6 runs (96 to 104 atoms): 3,431 to 15,597 s each on 4 vCPUs (AMD EPYC, Intel Xeon).", "r²SCAN+rVV10 relaxation in VASP, 6 runs (96 to 104 atoms): 263 to 486 s each on 16 vCPUs (AMD EPYC, Intel Xeon).", "r²SCAN response to a field in VASP, 4 runs (96 to 101 atoms): 927 to 1,579 s each on 16 vCPUs (AMD EPYC, Intel Xeon).", "r²SCAN+rVV10 force constants in VASP, 4 runs (96 to 101 atoms): 457 to 613 s each on 16 vCPUs (AMD EPYC).", "r²SCAN+rVV10 elastic constants in VASP, 6 runs (96 to 104 atoms): 596 to 1,074 s each on 16 vCPUs (AMD EPYC, Intel Xeon).", "HSE06 levels in VASP, 4 runs (96 to 101 atoms): 163 to 241 s each on 16 vCPUs (AMD EPYC, Intel Xeon).", "r²SCAN optical spectrum in VASP, 4 runs (96 to 101 atoms): 578 to 781 s each on 16 vCPUs (AMD EPYC, Intel Xeon)."]}